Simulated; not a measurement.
{"layers_of": "acac", "formula": "C5H7O2", "series": "Only the coverage changes.", "abbreviations": {"acac": "acetylacetonate, C5H7O2"}, "face": "θ-CuAl₂(001)", "about": "Part of a network of reactions for the thermal atomic layer deposition of CuAl2 on itself. The slab was cut from the crystal at rev-vdW-DF2's lattice (a = 6.044, c = 4.870 Å), and is 7.1 Å thick, with its lowest 55% of atoms held and Al outermost. In rev-vdW-DF2 it had the lowest surface energy of 29 endings of 9 low-index faces that aren't polar, each in its smallest cell, at chemical potentials midway between those of the film's equilibria with its two neighbouring solids. In rev-vdW-DF2's tests of this slab with Cl, CO and an adatom, a finer k-mesh than the energies' moved an energy of adsorption by up to 0.07 eV (5.8%), a wider cell (where the site was the same) by 0.02 eV (1.8%), and more held layers by 0.10 eV (8.0%), where the percentages are of those energies' mean size. The film is taken to be this form of the crystal, though it may grow in another, or be amorphous.", "method": "Plane-wave PAW DFT in our DFT code. rev-vdW-DF2 made the structures and vibrations, from starts that learned potentials proposed, and r²SCAN+rVV10, optB88-vdW and RPBE are single points on those structures. optB88-vdW is close kin to rev-vdW-DF2, so their agreement shows little. RPBE has no dispersion, so it binds large fragments too weakly, to the slab and to each other. A star marks what is adsorbed. Energies are electronic, with no zero-point energy unless they say so. PET-MAD ran with D3 dispersion. The slab is Al64Cu24, with its lowest 48 atoms held, in a cell of 1.46 nm² by 27.5 Å, with a dipole correction. Its k-mesh is 3×3 for structures and 3×3 for energies, which are extrapolated from a Gaussian smearing of 0.2 eV. Each energy had a search for lower electronic states. rev-vdW-DF2's also tested for a magnet, and the other methods have spin only where it found one. Each layer is the lowest that was found with every copy whole and touching the slab, and with no atom of the slab over about 1.8 Å from its site. It has to repeat with the cell, so an order that doesn't fit is missed. Copies may not come within bonding distance, of about 1.25 single bonds, except by metal, Si or B atoms, or as bare P. Nothing here tests a layer against breaking up, or against a compound of the film. The cell holds only a few copies, and some counts can't pack evenly in it. So where the binding jumps, and by how much, depends on the cell as well as on the ligand. ", "known_errors": ["Against 9 binding energies of H, O and small molecules on Ru, Rh and Ir, derived from measurements, the mean absolute error was 0.33 eV (29% of the mean size) in rev-vdW-DF2, 0.49 (43%) in r²SCAN+rVV10, 0.33 (29%) in optB88-vdW and 0.29 (25%) in RPBE. In rev-vdW-DF2, all of them were too strong. RPBE's error is mostly that of NH₃ and two alkanes, which it binds too weakly or not at all. In rev-vdW-DF2, 7 differences between them of over 0.2 eV (0.61 on average) were 25% off, and 100% had the right sign. So rev-vdW-DF2 missed our pass mark (0.2 eV and 25%, with differences under 50% off and 85% right in sign). Trends between faces are barely tested. No measured case had a halogen, a precursor or a large ligand, or was on Mo or a compound.", "Against the 7 densest layers seen in vacuum on Ru and Rh, the mean absolute error was 0.10 of a layer (17% of the mean size) in rev-vdW-DF2, 0.14 (23%) in r²SCAN+rVV10, 0.10 (17%) in optB88-vdW and 0.08 (14%) in RPBE. Ours end where one more molecule binds by under 30 kT, partly at assumed temperatures, and Cl's and Br's were 56% and 31% too dense in rev-vdW-DF2, though slow sticking may limit the measured ones. Against 2 measured falls of binding with coverage on Ru, the mean absolute error was 0.18 eV (41% of the mean size) in rev-vdW-DF2, 0.15 (34%) in r²SCAN+rVV10, 0.18 (40%) in optB88-vdW and 0.07 (16%) in RPBE. So rev-vdW-DF2 met our pass mark (20% in the layers, and 0.2 eV and 50% in the falls). No measured case was of a large ligand, or on Mo or a compound.", "For 42 random fragments and faces, a search twice as long from another seed differed by 0.010 eV a copy on average over 216 counts (4% of their mean change with coverage), and 0.24 at worst, where no atom of the slab had moved by over 0.8 Å. Where one had, it was 0.037 eV a copy on average over 69 counts (11% of their mean change with coverage), and 0.23 at worst.", "In 54 random cases with no spin in the narrower cells, VASP's r²SCAN+rVV10 gave the changes in a copy's mean energy with coverage within 0.011 eV of this program's on average (2.4% of their mean size), and 0.05 eV at worst."], "search": "At each count the learned potential PET-MAD began 48 to 96 relaxations, of ordered and random arrangements and of changes to the lowest. Another learned potential also ranked the lowest, with short anneals. DFT relaxed up to 5 of each count, and a lower one may exist.", "reaction": "5 CH4(g) + 2 H2O(g) → acac* + 8.5 H2(g)", "how_to_read": "A further copy's energy is the mean for those added since the row before. Structures have z from the clean slab's highest atom, and leave out H. Distances between copies leave out H.", "clean_face_in_rev-vdW-DF2": {"sides_Å": [[12.09, 0.0], [0.0, 12.09]], "repeats_of_its_smallest_cell": 4, "work_function_eV": 4.06, "highest_atoms_Å": "Al 0.95 2.08 -2.29; Al 0.95 8.12 -2.29; Al 6.99 2.08 -2.29; Al 6.99 8.12 -2.29; Al 2.08 5.10 -2.29; Al 2.08 11.14 -2.29; Al 8.12 5.10 -2.29; Al 8.12 11.14 -2.29; Al 3.97 0.94 -2.29; Al 3.97 6.99 -2.29; Al 10.01 0.95 -2.29; Al 10.01 6.99 -2.29; Al 5.10 3.97 -2.29; Al 5.10 10.01 -2.29; Al 11.14 3.97 -2.29; Al 11.14 10.01 -2.29; Cu 3.02 3.02 -0.98; Cu 3.02 9.07 -0.98; Cu 9.07 3.02 -0.98; Cu 9.07 9.07 -0.98; Cu 0.00 0.00 -0.98; Cu 0.00 6.04 -0.98; Cu 6.05 0.00 -0.98; Cu 6.04 6.05 -0.98; Al 3.95 5.12 0.00; Al 3.95 11.16 0.00; Al 9.99 5.12 0.00; Al 9.99 11.16 0.00; Al 5.12 2.09 0.00; Al 5.12 8.14 0.00; Al 11.16 2.09 0.00; Al 11.16 8.14 0.00; Al 0.93 3.95 0.00; Al 0.92 9.99 0.00; Al 6.97 3.95 0.00; Al 6.97 9.99 0.00; Al 2.10 0.93 0.00; Al 2.10 6.97 0.00; Al 8.14 0.93 0.00; Al 8.14 6.97 0.00"}, "layers": [{"copies": 1, "per_nm²": 0.7, "each_further_copy_eV": {"rev-vdW-DF2": 2.55, "r²SCAN+rVV10": 3.07, "optB88-vdW": 2.19, "RPBE": 4.67, "range": "2.48 eV, 79% of their mean size (0.88 eV without RPBE)", "signs": "agree"}, "in_rev-vdW-DF2": {"copies_by_their_bonds": {"C to 1 Al (×2); O to 1 Al; O to 2 Al": 1}, "bonds_to_the_slab_Å": {"C–Al": "2.04 to 2.33", "O–Al": "1.87 to 1.90"}, "mean_bader_charge_e": -2.48, "work_function_eV": 3.65, "largest_move_of_a_slab_atom_Å": 0.8, "structure_Å": "C 8.31 9.08 3.47; C 8.84 10.16 2.59; O 10.05 9.98 2.14; C 8.04 11.25 2.18; C 8.62 12.62 1.82; C 8.79 13.47 3.07; O 9.97 12.46 1.20"}}, {"copies": 2, "per_nm²": 1.4, "mean_of_all_copies_eV": {"rev-vdW-DF2": 2.46, "r²SCAN+rVV10": 2.99, "optB88-vdW": 2.08, "RPBE": 4.65}, "in_rev-vdW-DF2": {"copies_by_their_bonds": {"C to 1 Al (×2); O to 1 Al; O to 2 Al": 2}, "bonds_to_the_slab_Å": {"C–Al": "2.04 to 2.35", "O–Al": "1.88 to 1.90"}, "to_the_nearest_other_copy_Å": "4.18", "mean_bader_charge_e": -2.49, "work_function_eV": 3.36, "largest_move_of_a_slab_atom_Å": 0.82, "structure_Å": "C 2.30 9.05 3.48; C 2.82 10.14 2.60; O 4.05 9.99 2.17; C 2.01 11.21 2.18; C 2.55 12.58 1.80; C 2.72 13.44 3.05; O 3.90 12.44 1.19; C 8.35 9.05 3.48; C 8.87 10.15 2.60; O 10.10 10.00 2.17; C 8.05 11.21 2.18; C 8.60 12.58 1.80; C 8.76 13.45 3.05; O 9.95 12.44 1.19"}}, {"copies": 3, "per_nm²": 2.1, "mean_of_all_copies_eV": {"rev-vdW-DF2": 2.51, "r²SCAN+rVV10": 3.04, "optB88-vdW": 2.11, "RPBE": 4.82}, "in_rev-vdW-DF2": {"copies_by_their_bonds": {"C to 1 Al; O to 2 Al (×2)": 2, "C to 1 Al; O to 1 Al; O to 2 Al": 1}, "bonds_to_the_slab_Å": {"C–Al": "2.06 to 2.10", "O–Al": "1.80 to 2.03"}, "to_the_nearest_other_copy_Å": "2.87 to 3.16", "mean_bader_charge_e": -2.55, "work_function_eV": 3.48, "largest_move_of_a_slab_atom_Å": 1.08, "structure_Å": "C 13.08 5.55 3.46; C 12.05 6.37 2.74; O 12.50 7.40 1.94; C 10.72 6.17 2.82; C 9.78 7.06 2.09; C 8.73 7.66 3.01; O 9.01 6.16 1.12; C 9.23 14.10 2.82; C 10.03 13.12 1.96; O 9.04 12.28 1.19; C 10.87 12.25 2.83; C 11.08 10.92 2.80; C 11.94 10.18 3.77; O 10.52 10.12 1.81; C 5.92 4.37 3.79; C 5.08 5.11 2.79; O 4.54 4.31 1.85; C 4.88 6.45 2.84; C 4.05 7.28 1.93; C 3.35 8.37 2.74; O 3.01 6.41 1.21"}}, {"copies": 4, "per_nm²": 2.7, "mean_of_all_copies_eV": {"rev-vdW-DF2": 2.46, "r²SCAN+rVV10": 3.0, "optB88-vdW": 2.05, "RPBE": 4.87}, "in_rev-vdW-DF2": {"copies_by_their_bonds": {"C to 1 Al; O to 2 Al (×2)": 4}, "bonds_to_the_slab_Å": {"C–Al": "2.06 to 2.10", "O–Al": "1.84 to 2.17"}, "to_the_nearest_other_copy_Å": "2.86 to 3.17", "mean_bader_charge_e": -2.58, "work_function_eV": 3.21, "largest_move_of_a_slab_atom_Å": 1.11, "structure_Å": "C 9.24 14.10 2.82; C 10.04 13.12 1.98; O 9.05 12.27 1.20; C 10.88 12.25 2.85; C 11.10 10.92 2.82; C 11.98 10.19 3.78; O 10.53 10.12 1.83; C 5.74 4.08 3.58; C 4.91 4.91 2.66; O 4.24 4.20 1.67; C 4.79 6.25 2.75; C 4.00 7.19 1.92; C 3.38 8.27 2.79; O 2.91 6.43 1.18; C 12.98 5.51 3.46; C 11.96 6.34 2.75; O 12.43 7.40 2.00; C 10.63 6.14 2.80; C 9.71 7.07 2.09; C 8.70 7.68 3.05; O 8.89 6.23 1.12; C 6.74 -1.18 3.56; C 5.65 -0.70 2.67; O 5.43 -1.52 1.58; C 4.93 0.43 2.88; C 3.87 1.08 2.07; C 2.78 1.65 2.96; O 3.16 0.08 1.17"}}, {"copies": 5, "per_nm²": 3.4, "mean_of_all_copies_eV": {"rev-vdW-DF2": 2.91, "r²SCAN+rVV10": 3.46, "optB88-vdW": 2.49, "RPBE": 5.42}, "in_rev-vdW-DF2": {"copies_by_their_bonds": {"C to 1 Al; O to 1 Al; O to 2 Al": 2, "C to 1 Al; O to 2 Al (×2)": 2, "O to 1 Al; O to 2 Al": 1}, "bonds_to_the_slab_Å": {"C–Al": "2.04 to 2.12", "O–Al": "1.80 to 2.06"}, "to_the_nearest_other_copy_Å": "2.59 to 3.20", "mean_bader_charge_e": -2.26, "work_function_eV": 2.99, "largest_move_of_a_slab_atom_Å": 1.38, "structure_Å": "C 4.74 10.44 4.51; C 3.98 10.69 3.22; O 4.70 10.61 2.08; C 2.68 11.02 3.25; C 1.86 11.58 2.15; C 1.03 12.70 2.77; O 2.80 12.24 1.15; C 5.09 3.25 3.74; C 4.26 3.98 2.73; O 4.99 4.64 1.80; C 2.90 3.99 2.75; C 1.97 4.77 1.89; C 0.85 5.31 2.77; O 2.72 5.89 1.18; C 9.65 6.62 2.76; C 9.33 5.39 1.93; O 8.03 5.70 1.21; C 9.15 4.20 2.81; C 9.95 3.12 2.68; C 10.07 2.01 3.67; O 10.84 3.08 1.63; C 7.10 12.20 2.76; C 8.02 11.31 1.95; O 8.85 12.25 1.09; C 8.91 10.55 2.86; C 10.24 10.34 2.77; C 11.06 9.61 3.77; O 10.96 10.83 1.69; C 1.59 7.98 5.10; C 2.43 7.81 3.87; O 1.87 8.09 2.73; C 3.77 7.42 4.01; C 4.73 7.47 3.01; C 6.17 7.27 3.29; O 4.39 7.77 1.77"}}, {"copies": 6, "per_nm²": 4.1, "mean_of_all_copies_eV": {"rev-vdW-DF2": 3.4, "r²SCAN+rVV10": 3.88, "optB88-vdW": 3.01, "RPBE": 5.93}, "in_rev-vdW-DF2": {"copies_by_their_bonds": {"O to 1 Al; O to 2 Al": 3, "C to 1 Al; O to 1 Al; O to 2 Al": 2, "O to 1 Al (×2)": 1}, "bonds_to_the_slab_Å": {"C–Al": "2.06 to 2.08", "O–Al": "1.81 to 2.01"}, "to_the_nearest_other_copy_Å": "2.63 to 2.97", "work_function_eV": 2.64, "moment_of_the_cell_μB": 0.87, "largest_move_of_a_slab_atom_Å": 0.91, "structure_Å": "C 10.71 -1.89 4.12; C 9.88 -0.99 3.24; O 9.81 -1.32 1.99; C 9.23 0.09 3.85; C 8.41 1.13 3.37; C 7.81 2.04 4.41; O 8.05 1.38 2.14; C 8.29 7.90 2.76; C 8.95 6.61 2.53; O 9.03 6.24 1.22; C 9.45 5.82 3.55; C 10.09 4.60 3.36; C 10.67 3.83 4.50; O 10.26 4.10 2.17; C 6.70 4.84 2.56; C 5.76 3.73 2.32; O 5.89 3.15 1.10; C 4.99 3.19 3.31; C 4.36 1.94 3.23; C 3.93 1.25 4.49; O 4.30 1.26 2.12; C 2.31 4.85 3.98; C 1.79 4.04 2.85; O 1.60 4.74 1.71; C 1.55 2.71 2.95; C 0.95 1.82 1.93; C 0.07 0.84 2.67; O 0.03 2.64 1.02; C 2.54 10.27 4.50; C 2.08 9.76 3.17; O 2.05 10.66 2.17; C 1.66 8.48 3.04; C 0.92 7.89 1.90; C -0.18 7.06 2.50; O 0.19 9.00 1.13; C 6.45 11.01 2.60; C 5.79 9.71 2.44; O 5.79 9.17 1.19; C 5.33 9.00 3.53; C 4.82 7.70 3.50; C 4.61 7.00 4.81; O 4.57 7.07 2.38"}}, {"copies": 7, "per_nm²": 4.8, "mean_of_all_copies_eV": {"rev-vdW-DF2": 3.97, "r²SCAN+rVV10": 4.47, "optB88-vdW": 3.58, "RPBE": 6.71}, "in_rev-vdW-DF2": {"copies_by_their_bonds": {"O to 1 Al; O to 2 Al": 4, "O to 1 Al (×2)": 2, "C to 1 Al; O to 1 Al; O to 2 Al": 1}, "bonds_to_the_slab_Å": {"C–Al": "2.07", "O–Al": "1.79 to 2.02"}, "to_the_nearest_other_copy_Å": "2.42 to 2.78", "work_function_eV": 2.39, "moment_of_the_cell_μB": 0.74, "largest_move_of_a_slab_atom_Å": 1.6, "structure_Å": "C 5.15 12.55 2.83; C 4.60 11.21 2.80; O 4.30 10.73 1.58; C 4.45 10.41 3.93; C 4.12 9.06 3.91; C 3.98 8.30 5.19; O 3.91 8.41 2.79; C 8.68 4.97 3.36; C 9.70 3.99 2.90; O 10.12 4.06 1.67; C 10.20 3.01 3.74; C 11.02 1.94 3.37; C 11.50 1.04 4.48; O 11.33 1.62 2.14; C 2.71 1.07 4.65; C 2.16 1.94 3.54; O 2.24 1.50 2.32; C 1.55 3.11 3.96; C 0.87 4.09 3.23; C 0.11 5.10 4.03; O 0.84 4.14 1.93; C 13.41 10.53 2.60; C 12.39 9.48 2.48; O 12.03 9.14 1.21; C 11.79 8.91 3.59; C 10.77 7.97 3.57; C 10.13 7.55 4.85; O 10.34 7.45 2.43; C 7.06 2.46 4.28; C 7.73 1.78 3.15; O 7.50 2.23 1.94; C 8.52 0.67 3.39; C 9.15 -0.07 2.42; C 10.07 -1.16 2.73; O 9.07 0.21 1.10; C 1.63 7.04 2.44; C 2.69 6.05 2.41; O 3.09 5.71 1.16; C 3.24 5.52 3.55; C 4.15 4.49 3.63; C 4.62 4.14 5.02; O 4.63 3.89 2.55; C 5.93 6.49 2.15; C 6.82 7.62 1.72; O 6.00 8.62 0.92; C 7.28 8.27 2.96; C 7.39 9.59 3.16; C 7.53 10.12 4.56; O 7.31 10.47 2.14"}}, {"copies": 8, "per_nm²": 5.5, "mean_of_all_copies_eV": {"rev-vdW-DF2": 4.8, "r²SCAN+rVV10": 5.39, "optB88-vdW": 4.43, "RPBE": 7.66}, "in_rev-vdW-DF2": {"copies_by_their_bonds": {"O to 1 Al; O to 2 Al": 6, "O to 1 Al (×2)": 1, "O to 1 Al": 1}, "bonds_to_the_slab_Å": {"O–Al": "1.84 to 2.19"}, "to_the_nearest_other_copy_Å": "2.33 to 2.67", "mean_bader_charge_e": -1.34, "work_function_eV": 2.76, "largest_move_of_a_slab_atom_Å": 0.95, "structure_Å": "C 9.73 -1.63 2.38; C 8.85 -0.51 2.22; O 8.84 0.01 0.99; C 8.23 0.04 3.31; C 7.96 1.38 3.39; C 7.85 1.89 4.82; O 7.96 2.10 2.31; C 13.23 10.61 2.43; C 12.32 9.47 2.37; O 11.97 9.07 1.12; C 11.74 8.95 3.51; C 10.84 7.91 3.54; C 10.24 7.60 4.89; O 10.54 7.23 2.45; C 3.38 4.00 2.34; C 3.03 5.39 2.30; O 2.89 5.87 1.02; C 2.77 6.10 3.42; C 2.33 7.42 3.44; C 2.07 8.07 4.77; O 2.03 8.00 2.29; C 6.98 5.30 2.11; C 6.37 4.00 2.19; O 6.16 3.38 1.01; C 5.94 3.50 3.39; C 5.20 2.34 3.52; C 4.71 2.04 4.90; O 4.82 1.67 2.47; C 9.38 4.71 3.77; C 10.11 3.60 3.12; O 10.18 3.57 1.78; C 10.50 2.55 3.91; C 10.93 1.30 3.49; C 11.01 0.22 4.53; O 11.05 1.01 2.20; C 1.76 0.82 4.78; C 1.52 1.77 3.62; O 1.76 1.37 2.39; C 1.18 3.06 4.01; C 0.70 4.20 3.35; C 0.28 5.28 4.30; O 0.61 4.42 2.06; C 4.10 11.38 3.42; C 4.21 10.04 2.86; O 4.19 9.93 1.52; C 4.49 9.01 3.70; C 4.81 7.71 3.32; C 5.30 6.78 4.39; O 4.90 7.36 2.06; C 7.80 8.03 2.56; C 7.27 9.28 3.13; O 6.84 10.11 2.21; C 7.33 9.40 4.52; C 6.81 10.26 5.54; C 6.96 9.73 6.97; O 6.23 11.35 5.39"}}], "denser_layers": "The search stopped once further copies bound over 3.5 eV more weakly than a lone one on PET-MAD. Beyond 6 in the cell further copies bind over 3.5 eV more weakly than a lone one in rev-vdW-DF2, so those rows are forced packings. A real layer may saturate well before that, or take up more by rebuilding the face further.", "unevenness": "In rev-vdW-DF2 these counts lie above patches of a thinner and a denser layer: 3 (0.14 eV a cell). Either the copies gather into islands, or the denser layer rebuilds the face, or the cell or the search missed a lower arrangement.", "doubts": ["Some of these results are doubtful; see the notes after them."], "notes_on_the_results": {"doubts": ["With 2, 3, 4, 5, 6, 7, 8 in the cell, atoms of the slab move by up to 1.6 Å, which the listed structures don't show. So those energies include a lifting of atoms or a rebuilding of the face, which wasn't searched for itself. They can lie several eV a cell above the lowest, so no further copy's energy is listed between such a row and the next."]}, "run_times": ["a search for a fragment's layers with the learned potential PET-MAD (200 atoms): 7,029 s on 16 vCPUs (AMD EPYC).", "anneals by molecular dynamics, and relaxations with a learned potential, and not DFT, 8 runs (102 to 200 atoms): 100 to 160 s each on one shared H100.", "relaxations with a learned potential, and not DFT, 8 runs (102 to 200 atoms): 2 to 5 s each on one shared H100.", "rev-vdW-DF2 relaxation of a slab in our DFT code, 32 runs (88 to 200 atoms): 45 to 571 s each on 16 vCPUs (AMD EPYC, Intel Xeon).", "rev-vdW-DF2 single point on a slab in our DFT code, with a search for lower electronic states, 10 runs (88 to 200 atoms): 40 to 4,835 s each on 16 vCPUs (AMD EPYC, Intel Xeon).", "r²SCAN+rVV10 single point on a slab in our DFT code, with a search for lower electronic states, 7 runs (88 to 200 atoms): 124 to 2,642 s each on 16 vCPUs (AMD EPYC, Intel Xeon).", "optB88-vdW single point on a slab in our DFT code, with a search for lower electronic states, 7 runs (88 to 200 atoms): 55 to 80 s each on 16 vCPUs (AMD EPYC).", "RPBE single point on a slab in our DFT code, with a search for lower electronic states, 7 runs (88 to 200 atoms): 32 to 124 s each on 16 vCPUs (AMD EPYC, Intel Xeon).", "r²SCAN+rVV10 single point on a slab in our DFT code, with a search for lower electronic states, 2 runs (172 to 186 atoms): 470 to 1,314 s each on 32 vCPUs (AMD EPYC, Intel Xeon).", "optB88-vdW single point on a slab in our DFT code, with a search for lower electronic states, 2 runs (172 to 186 atoms): 343 to 1,321 s each on 32 vCPUs (AMD EPYC, Intel Xeon).", "RPBE single point on a slab in our DFT code, with a search for lower electronic states, 2 runs (172 to 186 atoms): 245 to 280 s each on 32 vCPUs (AMD EPYC)."]}